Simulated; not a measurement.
{"series": "A free film of polar orthorhombic (Pca2₁) Hf0.5Zr0.5O2 with (001) faces, at its crystal's own lattice, with 1 × (F⁻ added on the polarisation's positive face and O replaced by F on its negative one) in the cell", "what_changes": "the thickness", "about": "These values are gathered from the members' own records, and the series may have further members that aren't given here. A pair of members is compared in the methods that have both. The methods disagree on it if two put it in opposite orders, each by more than any stated margin, and it's otherwise too close to tell if one is within that margin. Signs are counted likewise. A percentage is null where the mean size is within the margin. Agreement between methods doesn't show that they're right.", "quantities": [{"quantity": "the mean surface energy of its two faces, against free HF and H2O at 0 K, in J/m²", "methods_and_checks": ["Single points, in VASP unless another code is named, on r²SCAN+rVV10 structures that the learned potential PET-MAD searched, at 0 K with static nuclei. One-shot HSE06 is HSE06's energy and levels on r²SCAN+rVV10's orbitals, without self-consistency. It hasn't been checked against measurements. A search with twice the effort, from another seed, found a lower form, by over 0.02 J/m², in 3 of 34 films with an ending or moved ions that keep their phase. The largest gain was 0.09 J/m², or 8% of their mean surface energy. The records give the forms so found, but a film with no such start may have missed as much."], "members": [{"member": "2 layers", "note": "A film that we count as having left this phase is 0.07 J/m² lower in r²SCAN+rVV10. Its polar shift is only rough, and can be off by up to 40% of the crystal's. It's taken from its middle cations' bonded anions alone, as the film is too thin or too rearranged for their whole cages.", "r²SCAN+rVV10": 1.135, "r²SCAN": 0.931, "PBEsol": 0.895, "LDA": 1.049, "one-shot HSE06": 0.855, "HSE06": 0.853}, {"member": "3 layers", "note": "The bare film that its change counts from is only metastable, 0.79 J/m² over one that has left the phase, in r²SCAN+rVV10.", "r²SCAN+rVV10": 1.255, "r²SCAN": 1.047, "PBEsol": 1.019, "LDA": 1.159, "one-shot HSE06": 0.986, "HSE06": 0.983}, {"member": "4 layers", "r²SCAN+rVV10": 1.256, "r²SCAN": 1.045, "PBEsol": 1.016, "LDA": 1.156, "one-shot HSE06": 0.984, "HSE06": 0.982}, {"member": "6 layers", "r²SCAN+rVV10": 1.27, "r²SCAN": 1.058, "PBEsol": 1.028, "LDA": 1.169, "one-shot HSE06": 1.0, "HSE06": 0.998}, {"member": "8 layers", "r²SCAN+rVV10": 1.273, "r²SCAN": 1.061, "PBEsol": 1.03, "LDA": 1.171, "one-shot HSE06": 1.005, "HSE06": 1.003}, {"member": "12 layers", "note": "The bare film that its change counts from is only metastable, 0.99 J/m² over one that has left the phase, in r²SCAN+rVV10.", "r²SCAN+rVV10": 1.277, "r²SCAN": 1.066, "PBEsol": 1.034, "LDA": 1.176, "one-shot HSE06": 1.015}], "agreement": {"margin": 0.02, "all methods": {"on_each_member's_sign": {"agree": 6, "disagree": 0}, "on_each_pair's_order": {"agree": 5, "disagree": 0, "too_close_to_tell": 10}}, "r²SCAN against r²SCAN+rVV10": {"on_each_member's_sign": {"agree": 6, "disagree": 0}, "on_each_pair's_order": {"agree": 6, "disagree": 0, "too_close_to_tell": 9}, "mean_difference": -0.21, "mean_absolute_difference_as_percent_of_the_mean_size": 16.8, "mean_absolute_difference_in_changes_between_members_as_percent_of_their_mean_size": 6.7}, "PBEsol against r²SCAN+rVV10": {"on_each_member's_sign": {"agree": 6, "disagree": 0}, "on_each_pair's_order": {"agree": 5, "disagree": 0, "too_close_to_tell": 10}, "mean_difference": -0.241, "mean_absolute_difference_as_percent_of_the_mean_size": 19.3, "mean_absolute_difference_in_changes_between_members_as_percent_of_their_mean_size": 5.9}, "LDA against r²SCAN+rVV10": {"on_each_member's_sign": {"agree": 6, "disagree": 0}, "on_each_pair's_order": {"agree": 5, "disagree": 0, "too_close_to_tell": 10}, "mean_difference": -0.0977, "mean_absolute_difference_as_percent_of_the_mean_size": 7.8, "mean_absolute_difference_in_changes_between_members_as_percent_of_their_mean_size": 12.3}, "one-shot HSE06 against r²SCAN+rVV10": {"on_each_member's_sign": {"agree": 6, "disagree": 0}, "on_each_pair's_order": {"agree": 7, "disagree": 0, "too_close_to_tell": 8}, "mean_difference": -0.27, "mean_absolute_difference_as_percent_of_the_mean_size": 21.7, "mean_absolute_difference_in_changes_between_members_as_percent_of_their_mean_size": 13.2}, "HSE06 against r²SCAN+rVV10": {"on_each_member's_sign": {"agree": 5, "disagree": 0}, "on_each_pair's_order": {"agree": 4, "disagree": 0, "too_close_to_tell": 6}, "mean_difference": -0.274, "mean_absolute_difference_as_percent_of_the_mean_size": 22.1, "mean_absolute_difference_in_changes_between_members_as_percent_of_their_mean_size": 8.9}}}, {"quantity": "the film's energy over the compound's usual crystal, against free HF and H2O at 0 K, in meV per cation", "methods_and_checks": ["Single points, in VASP unless another code is named, on r²SCAN+rVV10 structures that the learned potential PET-MAD searched, at 0 K with static nuclei. One-shot HSE06 is HSE06's energy and levels on r²SCAN+rVV10's orbitals, without self-consistency. It hasn't been checked against measurements. A search with twice the effort, from another seed, found a lower form, by over 0.02 J/m², in 3 of 34 films with an ending or moved ions that keep their phase. The largest gain was 0.09 J/m², or 8% of their mean surface energy. The records give the forms so found, but a film with no such start may have missed as much."], "members": [{"member": "2 layers", "note": "A film that we count as having left this phase is 0.07 J/m² lower in r²SCAN+rVV10. Its polar shift is only rough, and can be off by up to 40% of the crystal's. It's taken from its middle cations' bonded anions alone, as the film is too thin or too rearranged for their whole cages.", "r²SCAN+rVV10": 976.0, "r²SCAN": 823.4, "PBEsol": 794.4, "LDA": 909.3, "one-shot HSE06": 772.1, "HSE06": 771.0}, {"member": "3 layers", "note": "The bare film that its change counts from is only metastable, 0.79 J/m² over one that has left the phase, in r²SCAN+rVV10.", "r²SCAN+rVV10": 729.8, "r²SCAN": 631.6, "PBEsol": 616.4, "LDA": 681.4, "one-shot HSE06": 609.0, "HSE06": 608.0}, {"member": "4 layers", "r²SCAN+rVV10": 557.5, "r²SCAN": 486.6, "PBEsol": 475.0, "LDA": 520.9, "one-shot HSE06": 472.7, "HSE06": 472.2}, {"member": "6 layers", "r²SCAN+rVV10": 388.6, "r²SCAN": 346.3, "PBEsol": 338.6, "LDA": 365.5, "one-shot HSE06": 341.7, "HSE06": 341.5}, {"member": "8 layers", "r²SCAN+rVV10": 301.9, "r²SCAN": 274.2, "PBEsol": 268.4, "LDA": 285.5, "one-shot HSE06": 274.0, "HSE06": 274.1}, {"member": "12 layers", "note": "The bare film that its change counts from is only metastable, 0.99 J/m² over one that has left the phase, in r²SCAN+rVV10.", "r²SCAN+rVV10": 215.0, "r²SCAN": 202.0, "PBEsol": 198.0, "LDA": 205.7, "one-shot HSE06": 206.3}], "agreement": {"margin": 3.0, "all methods": {"on_each_member's_sign": {"agree": 6, "disagree": 0}, "on_each_pair's_order": {"agree": 15, "disagree": 0}}, "r²SCAN against r²SCAN+rVV10": {"on_each_member's_sign": {"agree": 6, "disagree": 0}, "on_each_pair's_order": {"agree": 15, "disagree": 0}, "mean_difference": -67.4, "mean_absolute_difference_as_percent_of_the_mean_size": 12.8, "mean_absolute_difference_in_changes_between_members_as_percent_of_their_mean_size": 17.8}, "PBEsol against r²SCAN+rVV10": {"on_each_member's_sign": {"agree": 6, "disagree": 0}, "on_each_pair's_order": {"agree": 15, "disagree": 0}, "mean_difference": -79.7, "mean_absolute_difference_as_percent_of_the_mean_size": 15.1, "mean_absolute_difference_in_changes_between_members_as_percent_of_their_mean_size": 20.8}, "LDA against r²SCAN+rVV10": {"on_each_member's_sign": {"agree": 6, "disagree": 0}, "on_each_pair's_order": {"agree": 15, "disagree": 0}, "mean_difference": -33.4, "mean_absolute_difference_as_percent_of_the_mean_size": 6.3, "mean_absolute_difference_in_changes_between_members_as_percent_of_their_mean_size": 7.5}, "one-shot HSE06 against r²SCAN+rVV10": {"on_each_member's_sign": {"agree": 6, "disagree": 0}, "on_each_pair's_order": {"agree": 15, "disagree": 0}, "mean_difference": -82.2, "mean_absolute_difference_as_percent_of_the_mean_size": 15.6, "mean_absolute_difference_in_changes_between_members_as_percent_of_their_mean_size": 24.6}, "HSE06 against r²SCAN+rVV10": {"on_each_member's_sign": {"agree": 5, "disagree": 0}, "on_each_pair's_order": {"agree": 10, "disagree": 0}, "mean_difference": -97.4, "mean_absolute_difference_as_percent_of_the_mean_size": 16.5, "mean_absolute_difference_in_changes_between_members_as_percent_of_their_mean_size": 25.4}}}, {"quantity": "the film's gap, in eV", "methods_and_checks": ["Single points, in VASP unless another code is named, on r²SCAN+rVV10 structures that the learned potential PET-MAD searched, at 0 K with static nuclei. One-shot HSE06 is HSE06's energy and levels on r²SCAN+rVV10's orbitals, without self-consistency. The crystals' ionisation energies in HSE06, one-shot or self-consistent, against 9 from photoemission on oxides and GaN: 7% off on average (our mark is 10%), and 3 are too large in size; the changes between them are 71% off (mark 50%), and 24 of 27 go the right way. This missed our marks. A search with twice the effort, from another seed, found a lower form, by over 0.02 J/m², in 3 of 34 films with an ending or moved ions that keep their phase. The largest gain was 0.09 J/m², or 8% of their mean surface energy. The records give the forms so found, but a film with no such start may have missed as much. One-shot gaps are wider than self-consistent ones by 10% in TiO2, 32% in CeO2, and within 5% of them in our other compounds that had both."], "members": [{"member": "2 layers", "note": "A film that we count as having left this phase is 0.07 J/m² lower in r²SCAN+rVV10. Its polar shift is only rough, and can be off by up to 40% of the crystal's. It's taken from its middle cations' bonded anions alone, as the film is too thin or too rearranged for their whole cages.", "r²SCAN+rVV10": 4.2, "one-shot HSE06": 5.45, "HSE06": 5.33}, {"member": "3 layers", "note": "The bare film that its change counts from is only metastable, 0.79 J/m² over one that has left the phase, in r²SCAN+rVV10.", "r²SCAN+rVV10": 3.53, "one-shot HSE06": 4.78, "HSE06": 4.67}, {"member": "4 layers", "r²SCAN+rVV10": 3.69, "one-shot HSE06": 4.94, "HSE06": 4.85}, {"member": "6 layers", "r²SCAN+rVV10": 3.72, "one-shot HSE06": 4.97, "HSE06": 4.93}, {"member": "8 layers", "r²SCAN+rVV10": 3.88, "one-shot HSE06": 5.13, "HSE06": 5.14}, {"member": "12 layers", "note": "The bare film that its change counts from is only metastable, 0.99 J/m² over one that has left the phase, in r²SCAN+rVV10.", "r²SCAN+rVV10": 4.17, "one-shot HSE06": 5.34}], "agreement": {"margin": 0.05, "all methods": {"on_each_member's_sign": {"agree": 6, "disagree": 0}, "on_each_pair's_order": {"agree": 13, "disagree": 0, "too_close_to_tell": 2}}, "one-shot HSE06 against r²SCAN+rVV10": {"on_each_member's_sign": {"agree": 6, "disagree": 0}, "on_each_pair's_order": {"agree": 13, "disagree": 0, "too_close_to_tell": 2}, "mean_difference": 1.24, "mean_absolute_difference_as_percent_of_the_mean_size": 32.0, "mean_absolute_difference_in_changes_between_members_as_percent_of_their_mean_size": 8.1}, "HSE06 against r²SCAN+rVV10": {"on_each_member's_sign": {"agree": 5, "disagree": 0}, "on_each_pair's_order": {"agree": 9, "disagree": 0, "too_close_to_tell": 1}, "mean_difference": 1.18, "mean_absolute_difference_as_percent_of_the_mean_size": 31.0, "mean_absolute_difference_in_changes_between_members_as_percent_of_their_mean_size": 21.6}}}, {"quantity": "the crystal's ionisation energy through the film's faces, as their mean, in eV", "methods_and_checks": ["Single points, in VASP unless another code is named, on r²SCAN+rVV10 structures that the learned potential PET-MAD searched, at 0 K with static nuclei. One-shot HSE06 is HSE06's energy and levels on r²SCAN+rVV10's orbitals, without self-consistency. The crystals' ionisation energies in HSE06, one-shot or self-consistent, against 9 from photoemission on oxides and GaN: 7% off on average (our mark is 10%), and 3 are too large in size; the changes between them are 71% off (mark 50%), and 24 of 27 go the right way. This missed our marks. A search with twice the effort, from another seed, found a lower form, by over 0.02 J/m², in 3 of 34 films with an ending or moved ions that keep their phase. The largest gain was 0.09 J/m², or 8% of their mean surface energy. The records give the forms so found, but a film with no such start may have missed as much. One-shot gaps are wider than self-consistent ones by 10% in TiO2, 32% in CeO2, and within 5% of them in our other compounds that had both."], "members": [{"member": "2 layers", "note": "A film that we count as having left this phase is 0.07 J/m² lower in r²SCAN+rVV10. Its polar shift is only rough, and can be off by up to 40% of the crystal's. It's taken from its middle cations' bonded anions alone, as the film is too thin or too rearranged for their whole cages.", "r²SCAN+rVV10": 7.76, "one-shot HSE06": 8.52, "HSE06": 8.54}, {"member": "3 layers", "note": "The bare film that its change counts from is only metastable, 0.79 J/m² over one that has left the phase, in r²SCAN+rVV10.", "r²SCAN+rVV10": 7.5, "one-shot HSE06": 8.25, "HSE06": 8.23}, {"member": "4 layers", "r²SCAN+rVV10": 7.44, "one-shot HSE06": 8.19, "HSE06": 8.17}, {"member": "6 layers", "r²SCAN+rVV10": 7.24, "one-shot HSE06": 7.99, "HSE06": 7.96}, {"member": "8 layers", "r²SCAN+rVV10": 7.19, "one-shot HSE06": 7.94, "HSE06": 7.92}, {"member": "12 layers", "note": "The bare film that its change counts from is only metastable, 0.99 J/m² over one that has left the phase, in r²SCAN+rVV10.", "r²SCAN+rVV10": 7.15, "one-shot HSE06": 7.9}], "agreement": {"margin": 0.05, "all methods": {"on_each_member's_sign": {"agree": 6, "disagree": 0}, "on_each_pair's_order": {"agree": 13, "disagree": 0, "too_close_to_tell": 2}}, "one-shot HSE06 against r²SCAN+rVV10": {"on_each_member's_sign": {"agree": 6, "disagree": 0}, "on_each_pair's_order": {"agree": 13, "disagree": 0, "too_close_to_tell": 2}, "mean_difference": 0.752, "mean_absolute_difference_as_percent_of_the_mean_size": 10.2, "mean_absolute_difference_in_changes_between_members_as_percent_of_their_mean_size": 1.2}, "HSE06 against r²SCAN+rVV10": {"on_each_member's_sign": {"agree": 5, "disagree": 0}, "on_each_pair's_order": {"agree": 9, "disagree": 0, "too_close_to_tell": 1}, "mean_difference": 0.738, "mean_absolute_difference_as_percent_of_the_mean_size": 9.9, "mean_absolute_difference_in_changes_between_members_as_percent_of_their_mean_size": 8.6}}}, {"quantity": "the mean surface stress, in N/m", "methods_and_checks": ["Single points, in VASP unless another code is named, on r²SCAN+rVV10 structures that the learned potential PET-MAD searched, at 0 K with static nuclei. One-shot HSE06 is HSE06's energy and levels on r²SCAN+rVV10's orbitals, without self-consistency. It hasn't been checked against measurements. A search with twice the effort, from another seed, found a lower form, by over 0.02 J/m², in 3 of 34 films with an ending or moved ions that keep their phase. The largest gain was 0.09 J/m², or 8% of their mean surface energy. The records give the forms so found, but a film with no such start may have missed as much."], "members": [{"member": "2 layers", "note": "A film that we count as having left this phase is 0.07 J/m² lower in r²SCAN+rVV10. Its polar shift is only rough, and can be off by up to 40% of the crystal's. It's taken from its middle cations' bonded anions alone, as the film is too thin or too rearranged for their whole cages.", "r²SCAN+rVV10": -0.5}, {"member": "3 layers", "note": "The bare film that its change counts from is only metastable, 0.79 J/m² over one that has left the phase, in r²SCAN+rVV10.", "r²SCAN+rVV10": 0.47}, {"member": "4 layers", "r²SCAN+rVV10": 0.46}, {"member": "6 layers", "r²SCAN+rVV10": 0.67}, {"member": "8 layers", "r²SCAN+rVV10": 0.77}, {"member": "12 layers", "note": "The bare film that its change counts from is only metastable, 0.99 J/m² over one that has left the phase, in r²SCAN+rVV10.", "r²SCAN+rVV10": 0.98}]}, {"quantity": "the vacuum's level beside the polarisation's negative face, over that beside its positive one, in eV", "methods_and_checks": ["Single points, in VASP unless another code is named, on r²SCAN+rVV10 structures that the learned potential PET-MAD searched, at 0 K with static nuclei. One-shot HSE06 is HSE06's energy and levels on r²SCAN+rVV10's orbitals, without self-consistency. It hasn't been checked against measurements. A search with twice the effort, from another seed, found a lower form, by over 0.02 J/m², in 3 of 34 films with an ending or moved ions that keep their phase. The largest gain was 0.09 J/m², or 8% of their mean surface energy. The records give the forms so found, but a film with no such start may have missed as much."], "members": [{"member": "2 layers", "note": "A film that we count as having left this phase is 0.07 J/m² lower in r²SCAN+rVV10. Its polar shift is only rough, and can be off by up to 40% of the crystal's. It's taken from its middle cations' bonded anions alone, as the film is too thin or too rearranged for their whole cages.", "r²SCAN+rVV10": -0.03, "r²SCAN": -0.03, "PBEsol": -0.04, "LDA": -0.03}, {"member": "3 layers", "note": "The bare film that its change counts from is only metastable, 0.79 J/m² over one that has left the phase, in r²SCAN+rVV10.", "r²SCAN+rVV10": 1.34, "r²SCAN": 1.34, "PBEsol": 1.24, "LDA": 1.24}, {"member": "4 layers", "r²SCAN+rVV10": 1.02, "r²SCAN": 1.02, "PBEsol": 0.95, "LDA": 0.96}, {"member": "6 layers", "r²SCAN+rVV10": 0.94, "r²SCAN": 0.94, "PBEsol": 0.88, "LDA": 0.9}, {"member": "8 layers", "r²SCAN+rVV10": 0.79, "r²SCAN": 0.78, "PBEsol": 0.75, "LDA": 0.78}, {"member": "12 layers", "note": "The bare film that its change counts from is only metastable, 0.99 J/m² over one that has left the phase, in r²SCAN+rVV10.", "r²SCAN+rVV10": 0.49, "r²SCAN": 0.48, "PBEsol": 0.49, "LDA": 0.53}], "agreement": {"margin": 0.05, "all methods": {"on_each_member's_sign": {"agree": 5, "disagree": 0, "too_close_to_tell": 1}, "on_each_pair's_order": {"agree": 15, "disagree": 0}}, "r²SCAN against r²SCAN+rVV10": {"on_each_member's_sign": {"agree": 5, "disagree": 0, "too_close_to_tell": 1}, "on_each_pair's_order": {"agree": 15, "disagree": 0}, "mean_difference": -0.00333, "mean_absolute_difference_as_percent_of_the_mean_size": 0.4, "mean_absolute_difference_in_changes_between_members_as_percent_of_their_mean_size": 0.9}, "PBEsol against r²SCAN+rVV10": {"on_each_member's_sign": {"agree": 5, "disagree": 0, "too_close_to_tell": 1}, "on_each_pair's_order": {"agree": 15, "disagree": 0}, "mean_difference": -0.0467, "mean_absolute_difference_as_percent_of_the_mean_size": 6.1, "mean_absolute_difference_in_changes_between_members_as_percent_of_their_mean_size": 8.1}, "LDA against r²SCAN+rVV10": {"on_each_member's_sign": {"agree": 5, "disagree": 0, "too_close_to_tell": 1}, "on_each_pair's_order": {"agree": 15, "disagree": 0}, "mean_difference": -0.0283, "mean_absolute_difference_as_percent_of_the_mean_size": 5.4, "mean_absolute_difference_in_changes_between_members_as_percent_of_their_mean_size": 10.6}}}, {"quantity": "the polar shift in the film's middle, as a percentage of the crystal's", "methods_and_checks": ["Single points, in VASP unless another code is named, on r²SCAN+rVV10 structures that the learned potential PET-MAD searched, at 0 K with static nuclei. One-shot HSE06 is HSE06's energy and levels on r²SCAN+rVV10's orbitals, without self-consistency. It hasn't been checked against measurements. A search with twice the effort, from another seed, found a lower form, by over 0.02 J/m², in 3 of 34 films with an ending or moved ions that keep their phase. The largest gain was 0.09 J/m², or 8% of their mean surface energy. The records give the forms so found, but a film with no such start may have missed as much."], "members": [{"member": "2 layers", "note": "A film that we count as having left this phase is 0.07 J/m² lower in r²SCAN+rVV10. Its polar shift is only rough, and can be off by up to 40% of the crystal's. It's taken from its middle cations' bonded anions alone, as the film is too thin or too rearranged for their whole cages."}, {"member": "3 layers", "note": "The bare film that its change counts from is only metastable, 0.79 J/m² over one that has left the phase, in r²SCAN+rVV10.", "r²SCAN+rVV10": 118.0}, {"member": "4 layers", "r²SCAN+rVV10": 115.0}, {"member": "6 layers", "r²SCAN+rVV10": 111.0}, {"member": "8 layers", "r²SCAN+rVV10": 110.0}, {"member": "12 layers", "note": "The bare film that its change counts from is only metastable, 0.99 J/m² over one that has left the phase, in r²SCAN+rVV10.", "r²SCAN+rVV10": 108.0}]}, {"quantity": "the energy of the change from the bare film, against free HF and H2O at 0 K, in eV for each pair of charges", "methods_and_checks": ["Single points, in VASP unless another code is named, on r²SCAN+rVV10 structures that the learned potential PET-MAD searched, at 0 K with static nuclei. One-shot HSE06 is HSE06's energy and levels on r²SCAN+rVV10's orbitals, without self-consistency. It hasn't been checked against measurements. A search with twice the effort, from another seed, found a lower form, by over 0.02 J/m², in 3 of 34 films with an ending or moved ions that keep their phase. The largest gain was 0.09 J/m², or 8% of their mean surface energy. The records give the forms so found, but a film with no such start may have missed as much."], "members": [{"member": "3 layers", "note": "The bare film that its change counts from is only metastable, 0.79 J/m² over one that has left the phase, in r²SCAN+rVV10.", "r²SCAN+rVV10": -4.259, "r²SCAN": -4.133, "PBEsol": -3.825, "LDA": -4.177, "one-shot HSE06": -3.873, "HSE06": -3.87}, {"member": "12 layers", "note": "The bare film that its change counts from is only metastable, 0.99 J/m² over one that has left the phase, in r²SCAN+rVV10.", "r²SCAN+rVV10": -5.818, "r²SCAN": -5.635, "PBEsol": -5.218, "LDA": -5.564}], "agreement": {"margin": 0.03, "all methods": {"on_each_member's_sign": {"agree": 2, "disagree": 0}, "on_each_pair's_order": {"agree": 1, "disagree": 0}}, "r²SCAN against r²SCAN+rVV10": {"on_each_member's_sign": {"agree": 2, "disagree": 0}, "on_each_pair's_order": {"agree": 1, "disagree": 0}, "mean_difference": 0.155, "mean_absolute_difference_as_percent_of_the_mean_size": 3.1, "mean_absolute_difference_in_changes_between_members_as_percent_of_their_mean_size": 3.7}, "PBEsol against r²SCAN+rVV10": {"on_each_member's_sign": {"agree": 2, "disagree": 0}, "on_each_pair's_order": {"agree": 1, "disagree": 0}, "mean_difference": 0.517, "mean_absolute_difference_as_percent_of_the_mean_size": 10.3, "mean_absolute_difference_in_changes_between_members_as_percent_of_their_mean_size": 10.6}, "LDA against r²SCAN+rVV10": {"on_each_member's_sign": {"agree": 2, "disagree": 0}, "on_each_pair's_order": {"agree": 1, "disagree": 0}, "mean_difference": 0.168, "mean_absolute_difference_as_percent_of_the_mean_size": 3.3, "mean_absolute_difference_in_changes_between_members_as_percent_of_their_mean_size": 11.0}}}]}